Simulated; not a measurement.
{"formula": "Y3AgIn2", "space_group": "P4/mmm", "property": "relaxed structure and formation energy", "method": {"name": "r²SCAN", "program": "dft", "known_error": "On alloys and other crystals with few anions or none in our tests, it missed measured formation enthalpies by 0.05 eV per atom and volumes by 1.5% on average. Its competing phases and elements may have used one too. Put on one zero, their energies agreed within 0.13 meV per atom in nine of ten, but about one magnetic run in fifty ended in another state."}, "notes": ["A learned potential took the relaxation's first steps, and DFT finished it. No distortion of lower symmetry was looked for, except any that an order of spins or orbitals brings, so the crystal may be unstable against one.", "The hull is built from a list of measured and predicted phases of these elements, in the same method. Most of those were relaxed by a learned potential and then loosely by DFT, which in a few left the potential's cell as it was.", "In our tests the cohesive energies of 22 transition metals missed by 0.4 eV per atom on average, and a compound carries its elements' errors in proportion.", "The states at the Fermi level are averaged over about 0.1 eV.", "A label such as Y1 counts that element's sites, in the structure's order.", "The formation energy is relative to hcp Y (ferromagnetic in r²SCAN, unlike the real metal; the moments lower that metal by about 40 meV per Y atom), fcc Ag and tetragonal In.", "Our list of phases has no other structure of this formula, so none was compared."], "values": {"formation_energy_eV_per_atom": -0.522, "energy_above_hull_meV_per_atom": 18, "cohesive_energy_eV_per_atom": 3.86, "band_gap_eV": 0.0, "states_at_fermi_level_per_eV_per_atom": 0.59, "unenhanced_sommerfeld_coefficient_mJ_per_K2_per_mol_of_atoms": 1.39, "density_g_per_cm3": 6.51, "volume_Å3_per_atom": 25.68, "magnetic_order": "none", "dimensions_of_bonding": 3, "is_polar": false, "nearest_neighbours_Å": {"Y–Ag": 3.13, "Y–In": 3.26}, "neighbours": {"Y1": "8 In at 3.28 Å and 4 Y at 3.62 Å", "Y2": "4 Ag at 3.13 Å, 4 In at 3.26 Å and 5 Y (1 at 3.61 and 4 at 3.62 Å)", "Ag": "8 Y at 3.13 Å and 4 Ag at 3.62 Å", "In": "8 Y (4 at 3.26 and 4 at 3.28 Å) and 4 In at 3.62 Å"}, "shortest_distances_of_other_pairs_Å": {"Ag–In": 3.82}, "lowest_mixture_of_other_formulas": [{"formula": "Y3In2", "space_group": "I4/mcm", "share_of_atoms": 0.417, "formation_energy_eV_per_atom": -0.592, "structure_is_by_analogy": true}, {"formula": "Y2AgIn", "space_group": "Fm-3m", "share_of_atoms": 0.333, "formation_energy_eV_per_atom": -0.495, "structure_is_by_analogy": true}, {"formula": "YAgIn", "space_group": "P-62m", "share_of_atoms": 0.25, "formation_energy_eV_per_atom": -0.513, "structure_is_by_analogy": true}], "energy_above_that_mixture_meV_per_atom": 18}, "structure": {"cell": {"a": 3.62, "c": 11.757}, "sites": [["Y", "1a", 0, 0, 0], ["Y", "2g", 0, 0, 0.3466], ["Ag", "1d", 0.5, 0.5, 0.5], ["In", "2h", 0.5, 0.5, 0.1751]], "relaxed_in": "r²SCAN", "before_relaxation": {"source": "a calculated one from the Alexandria database", "space_group": "P4/mmm", "cell": {"a": 3.589, "c": 12.051}, "sites": [["Y", "1a", 0, 0, 0], ["Y", "2g", 0, 0, 0.3461], ["Ag", "1d", 0.5, 0.5, 0.5], ["In", "2h", 0.5, 0.5, 0.1744]]}}, "notes_on_the_results": {"notes": ["The relaxed crystal is itself among the listed phases, one from Alexandria.", "No lower state came from starting with parallel or opposed spins. The first, coarse run had moments, which died in the relaxation."]}, "run_times": {"relaxation_and_ground_state": ["The learned potential PET-MAD, first guess at the structure, which DFT may not use (6 atoms): 13 s on 4 vCPUs (AMD EPYC).", "r²SCAN single point, 12 runs: from 7 s (6 atoms, 196 k-points, light settings) to 24 s (12 atoms, 98 k-points, spin-polarised, light settings) on 4 vCPUs (AMD EPYC), summing to 3.1 min.", "r²SCAN relaxation, 2 runs (6 atoms, 256 k-points, spin-polarised, 5 steps): 15 to 17 s each on 16 vCPUs (AMD EPYC).", "r²SCAN single point with band energies (6 atoms, 288 k-points, bands at 149 k-points): 14 s on 4 vCPUs (AMD EPYC).", "Together these used 23 vCPU-minutes."]}}